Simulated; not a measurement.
{"formula": "Na2LiCuO2", "space_group": "P4_2/mnm", "property": "band gap", "method": {"name": "HSE06, without phonons or spin–orbit coupling, but for the values that name the coupling", "program": "dft", "known_error": "In our tests on 80 compounds of Cu or Ag, HSE06 missed the measured gap by 0.35 eV on average, and was usually too narrow."}, "notes": ["HSE06's band edges were sought on its k-mesh, at points where the ground state's bands lie at or near their edges, and where its own levels pointed to a narrower gap. So a place that symmetry doesn't fix is usually taken from those bands, and is only rough.", "Coordinates of k are in the reciprocal axes of the conventional cell.", "The remaining notes are on the crystal's structure and ground state.", "r²SCAN binds monovalent Cu in oxides too weakly against divalent Cu and the metal, by about 0.1 eV for each Cu atom in our test against measurement. So it makes Cu₂O unstable against CuO and Cu, though the real one is stable."], "structure": {"cell": {"a": 5.071, "c": 6.311}, "sites": [["Na", "4d", 0, 0.5, 0.25], ["Li", "2a", 0, 0, 0], ["Cu", "2b", 0, 0, 0.5], ["O", "4f", 0.2499, 0.2499, 0]], "relaxed_in": "r²SCAN", "starting_structure": "a calculated one, made by putting other elements into a structure from the Materials Project or the Crystallography Open Database and relaxing it with the learned potential PET-OMat"}, "values": {"band_gap_eV": 3.71, "gap_type": "indirect", "valence_top_at": "near k = (0.25, 0.16, 0.5)", "conduction_bottom_at": "Γ", "least_direct_gap_eV": 3.92, "least_direct_gap_at": "Γ", "band_gap_with_spin_orbit_eV": 3.68}, "ground_state": {"method": "r²SCAN", "program": "dft", "energy_above_hull_meV_per_atom": 34, "band_gap_eV": 2.49, "magnetic_order": "none"}, "notes_on_the_results": {"notes": ["The gap with spin–orbit coupling is HSE06's, less the 0.03 eV that the coupling takes from the gap in r²SCAN on this structure."]}, "run_times": {"this_property": ["HSE06 single point with band energies (12 atoms, 64 k-points, bands at 1 k-point): 21 s on 16 vCPUs (Intel Xeon).", "r²SCAN+SOC single point with band energies (12 atoms, 64 k-points, with a search for the band edges over many further k-points): 6 s on 16 vCPUs (Intel Xeon).", "Together these used 7.2 vCPU-minutes.", "Of these, the runs added for a study of the band edges with spin–orbit coupling (methods run: r²SCAN+SOC) used 96 vCPU-seconds.", "A calculation may also rest on runs that weren't added for it."]}}